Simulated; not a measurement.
{"formula": "BaNi2Ga", "space_group": "R-3m", "property": "surface energy and work function", "of": {"face": "(1 0 -1 1)", "terminations": ["Ga, with Ni at 1.12 Å beneath it as cut", "Ni, with Ba at 0.65 Å beneath it as cut"]}, "method": {"name": "r²SCAN on a slab", "program": "dft", "known_error": "In our r²SCAN tests, work functions were 0.2 eV too low on average and up to 0.7 (37 faces of 16 crystals), and five elements' mean surface energies within 21% of measurement; compounds' are untested."}, "notes": ["The slab has no spin, so any moment that Ni would take up at the face is left out.", "The surface stress is rough: in our test on one face of a metal, it went from 0.8 to 1.9 N/m with the mesh and the thickness.", "The cut breaks 12.8 Ba–Ga (3.65 Å), 12.8 Ni–Ga (2.43 Å), 8.5 Ba–Ni (3.46 Å) and 4.3 Ni–Ni (2.47 Å) bonds per nm², for the two new faces together.", "The slab's two sides differ, so its energy and stress are their means, and any pair of numbers is in the order of the terminations.", "The slab is bare and stoichiometric. A learned potential (PET-OMat) chose its cut and starting positions, from which r²SCAN relaxed it, with its middle held. A reconstruction may have been missed, and no other thickness was tried."], "caution": "Some of these results are doubtful; see the notes after them.", "structure": {"cell": {"a": 4.184, "c": 16.451}, "sites": [["Ba", "3a", 0, 0, 0], ["Ni", "6c", 0, 0, 0.1828], ["Ga", "3b", 0, 0, 0.5]], "relaxed_in": "r²SCAN", "starting_structure": "a calculated one from the Open Quantum Materials Database", "slab": {"atoms": 16, "thickness_A": 14.2, "surface_cell": {"a": 4.18, "b": 5.99, "gamma": 110.4}}}, "values": {"mean_surface_energy_J_per_m2": 1.15, "work_function_eV": [3.94, 2.79], "mean_tensile_surface_stress_averaged_over_directions_N_per_m": 0.2, "outer_atoms_move_out_from_slab_middle_A": [{"Ga": -0.21}, {"Ni": -0.27}]}, "ground_state": {"method": "r²SCAN", "program": "dft", "energy_above_hull_meV_per_atom": 0, "magnetic_order": "none"}, "notes_on_the_results": {"notes": ["Those differ slightly, which adds to the error of any difference between the runs, and can by itself fail a check.", "Another cut of this face, which the learned potential puts about as low or lower, wasn't calculated to the end or failed a check."]}, "run_times": {"this_property": ["The learned potential PET-OMat, first guess at the structure, which DFT may not use (4 atoms): 10 s on 4 vCPUs (AMD EPYC).", "The learned potential PET-OMat, screening and relaxations of candidate slabs, 3 runs (at most 112 atoms): from 24 s (1 face) to 3.3 min (13 faces) on 16 vCPUs, summing to 4.1 min.", "r²SCAN relaxation in a fixed cell, 4 runs (cell with vacuum): from 20 s (16 atoms, 81 k-points, 5 steps) to 3.4 min (32 atoms, 35 k-points, 9 steps) on 16 vCPUs, summing to 5.4 min.", "r²SCAN single point (24 atoms, 104 k-points, cell with vacuum): 1.8 min on 16 vCPUs (Intel Xeon).", "r²SCAN single point, 5 runs: from 20 s (16 atoms, 169 k-points, cell with vacuum) to 1.7 min (32 atoms, 70 k-points, cell with vacuum) on 16 vCPUs, summing to 4.6 min.", "r²SCAN single point, 2 runs (4 atoms): 71 s (3,211 k-points) and 74 s (2,496 k-points) on 4 vCPUs.", "Together these used 4.4 vCPU-hours.", "These runs were for 4 cuts of its faces together."]}}